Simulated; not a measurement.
{"formula": "In3UBr6", "space_group": "P2_1/c", "property": "magnetic ordering temperature, exchange couplings and magnons", "method": {"name": "r²SCAN+U (U = 1 eV on uranium) fit to collinear orders' energies, with a classical Monte Carlo", "program": "The DFT code and UppASD 6.0.2", "known_error": "Our tests had too few crystals with such spins to give its error."}, "notes": ["These values belong to the calculated collinear order, which may well not be the real one, and another order would have others.", "The couplings are from the energies of collinear orders, with the relaxed crystal held. 13 runs were made, in cells of up to 40 atoms. The k-meshes have 8 to 12 points.", "The Curie–Weiss temperature is much rougher than an ordering temperature, and can have the wrong sign where couplings compete.", "With the same couplings, quantum spins S would have mean-field and Curie–Weiss temperatures (S + 1)/S times as large as these classical ones.", "With a U the couplings and magnons may still be too strong. Classical spins order too low, which can hide that in the temperature.", "The remaining notes are on the crystal's structure and ground state.", "The ground state's moments on uranium are the spins alone, without the orbital moments that spin–orbit coupling brings. The real moments on uranium, and their order, may be quite different, or they may vanish.", "In our tests on UO₂, CeO₂ and CeF₃, the gap in r²SCAN+U was about 1 to 3 eV too narrow (against the measured gaps in Chen and Kaltsoyannis, J. Phys. Chem. C 126, 11426, 2022; Lukens et al., Chemical Science, 2023; and Itoh et al., Journal of Luminescence, 2009).", "With spin–orbit coupling a gap in r²SCAN+U is usually too narrow, so it needn't be nearer the real one than the gap without.", "r²SCAN+U can choose the wrong magnetic order, or give one to a crystal that really has none."], "caution": "Some of these results are doubtful; see the notes after them.", "values": {"curie_temperature_K": null}, "structure": {"cell": {"a": 7.625, "b": 8.761, "c": 12.907, "beta": 120.62}, "sites": [["In", "2a", 0, 0, 0], ["In", "4e", 0.1958, 0.0851, 0.7301], ["U", "2d", 0.5, 0, 0.5], ["Br", "4e", 0.1308, 0.1606, 0.4557], ["Br", "4e", 0.2625, 0.7188, 0.4166], ["Br", "4e", 0.4184, 0.069, 0.2575]], "relaxed_in": "r²SCAN+U (U = 1 eV on uranium)", "starting_structure": "a calculated one from the Alexandria database"}, "ground_state": {"method": "r²SCAN+U", "program": "dft", "energy_above_hull_meV_per_atom": 27, "magnetic_order": "ferromagnetic", "kind_of_order_is_decided_in_this_method": false}, "notes_on_the_results": {"notes": ["The fit is too poor for any of the figures below to be given as a value. Such a misfit comes from couplings of more than two spins, from orbitals that are filled differently in different orders, or from longer couplings than could be fitted.", "They are fitted to E = −Σ J e·e over pairs of unit vectors, so a positive J favours parallel spins. There are 4 couplings, out to 8.8 Å, which take in those of longer bonds. Of the couplings, 3 are too small to tell from none, and taken as none. The fit misses the energies by 0.02 meV per spin, where those energies span 0.06 meV per spin. The spins are U 3.0 μB, by the orders' net moments. Spin–orbit coupling is left out, and the functional describes the f moments of U badly, so what follows may be far from the truth.", "The chief couplings in meV, each with the first atom's number of such neighbours: U–U +0.02 (2 at 8.76 Å).", "All of one atom's couplings add up to: U +0.05 meV.", "In the model this order is stable against every small turn, so no spiral, canting or other order lies lower.", "In a classical Monte Carlo (UppASD) it orders at 0.00 K, against 0.17 K in mean field. Its couplings of over a twentieth of the strongest join the spins only into chains. The Monte Carlo's figure then rests on what little holds the order together, and on the shape of the sample that was simulated, so it isn't given as a value. Whether and where the real crystal orders would also depend on quantum fluctuations and on the anisotropy, which is left out. The Curie–Weiss temperature is +0.17 K for these classical spins.", "Magnons, by UppASD's linear spin-wave theory without anisotropy: their band is 0.06 meV wide, and the long waves depend too much on distant couplings to be settled.", "The remaining notes are on the crystal's structure and ground state.", "The magnetic order is undecided, since the lowest states are too close to rank with confidence. The spins lie 7.6 Å or more apart and hardly couple, so they would be paramagnetic at all but the lowest temperatures.", "The gap depends on the order: in r²SCAN+U and on the same k-points, another state, with opposed spins and no net moment, has a gap that is 0.08 eV wider."]}, "run_times": {"this_property": ["r²SCAN+U single point, 12 runs (spin-polarised): from 27 s (20 atoms, 12 k-points) to 2.7 min (40 atoms, 8 k-points) on 16 vCPUs, summing to 15 min.", "r²SCAN+U single point (20 atoms, 12 k-points, spin-polarised): 68 s on 4 vCPUs (Intel Xeon).", "UppASD, classical Heisenberg Monte Carlo temperature scan with the model's ground state and spin waves (2 spins and 2 couplings per cell, supercells of some thousands of spins): 27 s on 16 vCPUs (AMD EPYC).", "Together these used 4.1 vCPU-hours."]}}